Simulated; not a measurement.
{"film": "amorphous In–Ga–Zn oxide (In:Ga:Zn = 3:1:2)", "defect": "two H in an oxygen vacancy", "method": "Plane-wave PAW DFT in VASP 6.6.1, with the potentials In_d, Ga_d_GW, Zn, O and H, at 450 eV, in a periodic amorphous cell of about 72 metal atoms, made self-consistent at the one k-point (¼, ¼, ¼). Each run begins with a rough one in PBEsol, which in a charged cell gives a BRMIX warning, as it starts from neutral atoms. Every run is a single point at a structure that r²SCAN relaxed in our DFT code, in a cell that a learned potential had quenched. A defect's structure is a minimum from a search about one site. It needn't be the lowest there, nor its charge the stable one. The cell has one defect for about 100 O, and a uniform background cancels any charge. Its O are matched to the perfect film's by the least movement, which also names any vacant site, and a distance from the defect is from the nearest of that site and its H. r²SCAN and LAK are meta-GGAs, and HSE06 is a screened hybrid. A shift is a core electron's binding energy, as XPS sees it, less its element's mean in the perfect cell. An initial-state shift has no hole, and is that of the depth of r²SCAN's 1s level, for the metals too. A shift with the hole comes from the cost in total energy of taking an electron from one atom's O 1s, In 3d, Ga 2p or Zn 2p shell and out of the cell, while the valence electrons relax, without spin, and the atoms and the other core electrons are held. That cost less the 1s level's depth is set against its mean over eight O, or two atoms of that metal, drawn at random from the perfect cell, and the difference is added to the initial-state shift. A defect's cell is aligned with the perfect one on the levels of the half of the atoms that lie furthest from the defect. The atoms described are any hydroxyl's O, the nearest metal to any H on metal and, where electrons are trapped, the nearby metal or pair of metals whose spheres gain most s electrons in r²SCAN. Beside an H, those must also match the metals that hold the electrons in our DFT code. If that leaves no O or no metal, the most changed one is added, which is that within 4 Å whose 1s level the defect moves most, up or down. In, Ga and Zn count as bonded to O within 2.65, 2.35 and 2.5 Å, and to H within 2.45, 2.2 and 2.25, and H to O within 1.3. Sites with no such form, which can be most of them, give no value. Two sites that lead to one form count once, and a quantity is over those that have it in all its methods.", "film's_making": "The film is modelled by 7 cubic, periodic and stoichiometric cells of 168 atoms, with no surface and no hydrogen of their own. A learned potential cooled each from a melt, at 10 K/ps from 1,900 to 700 K, at no pressure. 1 more of this film's cells was dropped for beginning to crystallise. r²SCAN relaxed the cells to zero pressure, though a cube keeps a shear stress of about 1 GPa, and aged them: it put a vacancy (neutral, and +2) or a proton at each O, or a hydride beside each metal atom, relaxed, undid that and relaxed again, and kept any form that was over 0.04 eV lower with no O–O or metal–metal bond. A wider search can still find lower ones. A sputtered or ALD film isn't made so, and its structure may differ.", "known_errors": "An initial-state shift can have the wrong sign beside a defect: in our first 450 or so defects, r²SCAN's hole added 0.4 to 1.0 eV at a hydroxyl, and took 0.3 to 1.0 eV from a metal with trapped electrons, 0.2 ± 0.1 from a hydride's metal and 0.1 ± 0.2 from an O beside a vacancy. Beside a charged defect that was alone, with no free carriers, the shifts would be roughly 0.2 eV higher for each positive charge and lower for each negative one, which can be 100% of them, and that isn't added. The few drawn atoms leave the zero of the shifts with a hole unsure by about 0.04 eV, or 8% of a shift of 0.5 eV. In five defects' cells, a cutoff of 600 eV or four k-points moved r²SCAN's shifts by at most 0.01 eV, or 2% of their mean size. Between gases, such shifts were within about 5% of those of PySCF with all electrons, though each metal had only two or three gases. No larger cell was tried, and no second code has repeated a film.", "lab_check": "Against hydroxyls' measured O 1s shifts in eight crystalline hydroxides and oxyhydroxides, r²SCAN's were 14% (0.16 eV) off on average, mostly too small, which passes our bar of 25%. LAK's and HSE06's were 12% off. In amorphous InGaZnO₄, ZnGa₂O₄ and ZnAl₂O₄, seven separations of O 1s from a metal's line, less the same in that metal's own oxide, were 92% (0.23 eV) off in r²SCAN, which misses that bar, though the sources themselves scatter by 0.1 to 0.3 eV. The shifts of metal–metal bonds in GaSe and InSe had the right sign and were 33% too small, but are too few for a test. No shift at a vacancy or a hydride was checked.", "summary_of": "XPS shifts", "density_g/cm³": 6.19, "cells": 7, "the In 3d shift of the nearest metal to an H on metal at charge +2, with the hole, in eV": {"values": 4, "how_many_of_those_are_of_a_form_that": {"leaves a lasting rearrangement of the film": 1}, "mean": {"r²SCAN": 0.26, "LAK": 0.25, "HSE06": 0.27}, "standard_deviation": {"r²SCAN": 0.27, "LAK": 0.28, "HSE06": 0.3}, "least": {"r²SCAN": -0.09, "LAK": -0.1, "HSE06": -0.11}, "most": {"r²SCAN": 0.5, "LAK": 0.53, "HSE06": 0.52}}, "the In 3d shift of the nearest metal to an H on metal at charge 0, with the hole, in eV": {"values": 8, "how_many_of_those_are_of_a_form_that": {"leaves a lasting rearrangement of the film": 3, "lies over another that a wider search found at its site": 1}, "mean": {"r²SCAN": 0.12, "LAK": 0.12, "HSE06": 0.13}, "standard_deviation": {"r²SCAN": 0.19, "LAK": 0.2, "HSE06": 0.19}, "least": {"r²SCAN": -0.19, "LAK": -0.2, "HSE06": -0.2}, "most": {"r²SCAN": 0.42, "LAK": 0.45, "HSE06": 0.44}, "mean_by_the_atom's_neighbours,_or_for_a_hydroxyl's_H_by_its_O's": {"4 O and 1 H (3 values)": {"r²SCAN": 0.14, "LAK": 0.14, "HSE06": 0.14}, "5 O and 1 H (3 values)": {"r²SCAN": 0.15, "LAK": 0.17, "HSE06": 0.15}}}, "the O 1s shift of a hydroxyl's O at charge +2, with the hole, in eV": {"values": 7, "how_many_of_those_are_of_a_form_that": {"leaves a lasting rearrangement of the film": 2}, "mean": {"r²SCAN": 1.46, "LAK": 1.61, "HSE06": 1.48}, "standard_deviation": {"r²SCAN": 0.37, "LAK": 0.38, "HSE06": 0.39}, "least": {"r²SCAN": 1.2, "LAK": 1.31, "HSE06": 1.2}, "most": {"r²SCAN": 2.1, "LAK": 2.25, "HSE06": 2.17}}, "the O 1s shift of the most changed O within 4 Å at charge 0, with the hole, in eV": {"values": 8, "how_many_of_those_are_of_a_form_that": {"leaves a lasting rearrangement of the film": 3, "lies over another that a wider search found at its site": 1}, "mean": {"r²SCAN": -0.09, "LAK": -0.1, "HSE06": -0.11}, "standard_deviation": {"r²SCAN": 0.39, "LAK": 0.39, "HSE06": 0.41}, "least": {"r²SCAN": -0.64, "LAK": -0.63, "HSE06": -0.66}, "most": {"r²SCAN": 0.48, "LAK": 0.48, "HSE06": 0.48}}, "the Zn 2p shift of the nearest metal to an H on metal at charge 0, with the hole, in eV": {"values": 5, "how_many_of_those_are_of_a_form_that": {"leaves a lasting rearrangement of the film": 1, "lies over another that a wider search found at its site": 1}, "mean": {"r²SCAN": 0.01, "LAK": -0.01, "HSE06": 0.0}, "standard_deviation": {"r²SCAN": 0.29, "LAK": 0.32, "HSE06": 0.3}, "least": {"r²SCAN": -0.3, "LAK": -0.35, "HSE06": -0.35}, "most": {"r²SCAN": 0.49, "LAK": 0.52, "HSE06": 0.49}}, "the change from the perfect film in the mean initial-state shift of the O other than a hydroxyl's within 4 Å of the defect at charge +2, in eV": {"values": 7, "how_many_of_those_are_of_a_form_that": {"leaves a lasting rearrangement of the film": 2}, "mean": {"r²SCAN": 0.13}, "standard_deviation": {"r²SCAN": 0.08}, "least": {"r²SCAN": -0.05}, "most": {"r²SCAN": 0.19}}, "the change from the perfect film in the mean initial-state shift of the O within 4 Å of the defect at charge 0, in eV": {"values": 8, "how_many_of_those_are_of_a_form_that": {"leaves a lasting rearrangement of the film": 3, "lies over another that a wider search found at its site": 1}, "mean": {"r²SCAN": 0.0}, "standard_deviation": {"r²SCAN": 0.14}, "least": {"r²SCAN": -0.3}, "most": {"r²SCAN": 0.16}}, "the change from the perfect film in the number of the cell's O other than a hydroxyl's with an initial-state shift of over +0.8 eV at charge +2": {"values": 7, "how_many_of_those_are_of_a_form_that": {"leaves a lasting rearrangement of the film": 2}, "mean": {"r²SCAN": 0.43}, "standard_deviation": {"r²SCAN": 1.27}, "least": {"r²SCAN": -1.0}, "most": {"r²SCAN": 3.0}}, "the change from the perfect film in the number of the cell's O with an initial-state shift of over +0.8 eV at charge 0": {"values": 8, "how_many_of_those_are_of_a_form_that": {"leaves a lasting rearrangement of the film": 3, "lies over another that a wider search found at its site": 1}, "mean": {"r²SCAN": -0.5}, "standard_deviation": {"r²SCAN": 0.93}, "least": {"r²SCAN": -2.0}, "most": {"r²SCAN": 1.0}}}